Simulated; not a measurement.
{"formula": "SrZnSn3", "space_group": "I4mm", "property": "electric field gradients and quadrupole couplings", "method": {"name": "r²SCAN", "program": "dft", "known_error": "In our tests on 74 crystals, 83 quadrupole couplings of various elements lay typically 10% from the measured ones, and within 25% four times in five, though small ones can be far off."}, "notes": ["The gradients are for atoms at rest. Vzz is the tensor's principal value of largest size. A coupling is the size of eQVzz/h, for the isotope's tabulated quadrupole moment Q (Stone, IAEA, INDC(NDS)-0833, 2021). A site's number counts its element's sites in the structure's order.", "Spin–orbit coupling is left out, which can move the gradients at and beside Sn. In our tests it moved some heavy elements' by next to nothing, and Bi's in Bi₂Se₃ by over half.", "The remaining notes are on the crystal's structure and ground state.", "r²SCAN puts grey tin, the reference for Sn, about 0.1 eV per atom too far below white tin, the metal (against the real difference in Mehl et al., arXiv:2010.07168). So a metal's formation energy can be about 0.1 eV too high for each Sn atom, as our fit to measured intermetallics also finds, with a wide scatter. That changes its energy above the hull only where elemental Sn is a competing phase."], "caution": "Some of these results are doubtful; see the notes after them.", "values": {"sites": {"Sr": {"Vzz_1e21_V_per_m2": -1.52, "asymmetry": 0.0, "isotope": "87Sr", "quadrupole_coupling_size_MHz": 11.2, "highest_NQR_line_MHz": 1.87}, "Zn": {"Vzz_1e21_V_per_m2": -1.55, "asymmetry": 0.0, "Vzz_axis": "along c (towards a neighbouring Sn)", "isotope": "67Zn", "quadrupole_coupling_size_MHz": 4.56, "highest_NQR_line_MHz": 1.37}, "Sn1": {"Vzz_1e21_V_per_m2": -11.6, "asymmetry": 0.0}, "Sn2": {"Vzz_1e21_V_per_m2": -13.9, "asymmetry": 0.92}}}, "structure": {"cell": {"a": 5.137, "c": 10.516}, "sites": [["Sr", "2a", 0, 0, 0], ["Zn", "2a", 0, 0, 0.351], ["Sn", "2a", 0, 0, 0.6026], ["Sn", "4b", 0, 0.5, 0.2501]], "relaxed_in": "r²SCAN", "starting_structure": "a calculated one from the Alexandria database"}, "ground_state": {"method": "r²SCAN", "program": "dft", "energy_above_hull_meV_per_atom": 89, "magnetic_order": "none"}, "notes_on_the_results": {"notes": ["At Sr, Sn1 and Sn2, a coarser mesh of k-points may change the gradient by up to a quarter, or by 0.04 × 10²¹ V/m² where it is small.", "Where the asymmetry is near 1, Vzz's sign and axis say little."]}, "run_times": {"this_property": ["r²SCAN single point with electric field gradients (5 atoms, 3,200 k-points): 15 s on 16 vCPUs (AMD EPYC).", "r²SCAN single point with electric field gradients (5 atoms, 1,600 k-points): 22 s on 4 vCPUs (AMD EPYC).", "Together these used 5.5 vCPU-minutes."]}}